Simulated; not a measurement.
{"formula": "MgCdSe2", "space_group": "Pmn2_1", "property": "Bader charges", "method": {"name": "r²SCAN+rVV10, with Bader's analysis of the density", "program": "our DFT code", "known_error": "In our tests on over 100 crystals, our DFT code's and VASP's mean charges of an element differed by 0.01 e in the median, and by about 0.3 e at most, in perchlorates, where our DFT code's match a calculation with all the electrons."}, "notes": ["Sites are numbered by element in the order of the structure's list, and are given only where an element's atoms differ by 0.05 e or more.", "A Bader charge is not an oxidation state: in a salt it's usually smaller, and in an alloy it also counts how the atoms share the space.", "Our own script averages the atoms' charges, and gives any maximum of the density on a bond between two like atoms of a non-metal or metalloid to those atoms.", "The remaining notes are on the crystal's structure and ground state.", "The gap in r²SCAN+rVV10 is typically 20 to 30% too narrow, by our tests."], "caution": "The crystal's structure or ground state is in some doubt; see the notes after the results.", "values": {"mean_charges_e": {"Mg": 1.67, "Cd": 0.79, "Se": -1.23}, "charges_of_unlike_sites_e": {"Se1": -1.39, "Se2": -1.06}, "mean_basin_volumes_Å3": {"Mg": 6.5, "Cd": 21.9, "Se": 36.0}}, "structure": {"cell": {"a": 3.899, "b": 8.083, "c": 6.37}, "sites": [["Mg", "2a", 0, 0.098, 0], ["Cd", "2a", 0, 0.3815, 0.3955], ["Se", "2a", 0, 0.1021, 0.5982], ["Se", "2a", 0, 0.6583, 0.6]], "relaxed_in": "r²SCAN+rVV10", "starting_structure": "a calculated one from the Alexandria database"}, "ground_state": {"method": "r²SCAN+rVV10", "program": "our DFT code", "energy_above_hull_meV_per_atom": 80, "magnetic_order": "none"}, "notes_on_the_results": {"notes": ["The remaining notes are on the crystal's structure and ground state.", "The crystal's relaxation began in space group P2_1 with 8 atoms in the primitive cell, and ended within 0.03 Å of the higher symmetry of space group Pmn2_1.", "Another structure of this formula, one built by analogy in space group P-4m2, lies 66 meV per atom below the crystal."]}, "run_times": {"this_property": ["Our DFT code, r²SCAN+rVV10 single point with Bader charges (8 atoms, 200 k-points): 54 s on 4 vCPUs (Intel Xeon)."]}}